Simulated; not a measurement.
{"formula": "La6CP2S3", "space_group": "C2/m", "property": "relaxed structure and formation energy", "method": {"name": "r²SCAN+rVV10", "program": "dft"}, "notes": ["A learned potential took the relaxation's first steps, and DFT finished it. No distortion of lower symmetry was looked for, except any that an order of spins or orbitals brings, so the crystal may be unstable against one.", "The hull is built from a list of measured and predicted phases of these elements, in the same method. Most of those were relaxed by a learned potential and then loosely by DFT, which in a few left the potential's cell as it was.", "The states at the Fermi level are averaged over about 0.1 eV.", "A label such as La1 counts that element's sites, in the structure's order.", "Our list of phases has no other structure of this formula, so none was compared."], "values": {"formation_energy_eV_per_atom": -1.9, "energy_above_hull_meV_per_atom": 34, "cohesive_energy_eV_per_atom": 6.02, "band_gap_eV": 0.0, "states_at_fermi_level_per_eV_per_atom": 0.31, "unenhanced_sommerfeld_coefficient_mJ_per_K2_per_mol_of_atoms": 0.74, "density_g_per_cm3": 5.44, "volume_Å3_per_atom": 25.51, "magnetic_order": "none", "dimensions_of_bonding": 3, "is_polar": false, "nearest_neighbours_Å": {"La–C": 2.74, "La–P": 2.93, "La–S": 2.94}, "neighbours": {"La1": "1 C at 2.74 Å, 2 P at 2.94 Å, 3 S (2 at 2.97 and 1 at 3.11 Å) and 4 La (2 at 3.90 and 2 at 3.91 Å) [LaCP₂S₃ octahedron, angles 85 to 95°]", "La2": "3 P (2 at 2.93 and 1 at 2.96 Å) and 3 S (1 at 2.94 and 2 at 2.96 Å) [LaP₃S₃ octahedron]", "La3": "2 C at 2.79 Å, 1 P at 2.94 Å, 3 S (1 at 2.99 and 2 at 3.11 Å) and 5 La (1 at 3.74, 2 at 3.90 and 2 at 3.91 Å) [LaC₂PS₃ octahedron, angles 83 to 96°]", "C": "6 La (2 at 2.74 and 4 at 2.79 Å)", "P": "6 La (2 at 2.93, 3 at 2.94 and 1 at 2.96 Å)", "S1": "6 La (2 at 2.94 and 4 at 3.11 Å)", "S2": "6 La at 2.96 to 3.11 Å"}, "lowest_mixture_of_other_formulas": [{"formula": "La2PS", "space_group": "R-3m", "share_of_atoms": 0.444, "formation_energy_eV_per_atom": -2.199, "structure_is_by_analogy": true}, {"formula": "La3PS2", "space_group": "Immm", "share_of_atoms": 0.333, "formation_energy_eV_per_atom": -2.296, "structure_is_from": "Alexandria"}, {"formula": "La2C2S", "space_group": "C2/m", "share_of_atoms": 0.139, "formation_energy_eV_per_atom": -1.249, "structure_is_from": "our own calculations"}, {"formula": "La2C", "space_group": "R-3m", "share_of_atoms": 0.083, "formation_energy_eV_per_atom": -0.22, "structure_is_by_analogy": true}], "energy_above_that_mixture_meV_per_atom": 34}, "structure": {"cell": {"a": 18.162, "b": 4.133, "c": 8.393, "beta": 103.67}, "sites": [["La", "4i", 0.155, 0, 0.0793], ["La", "4i", 0.1664, 0, 0.5811], ["La", "4i", 0.5, 0, 0.7773], ["C", "2a", 0, 0, 0], ["P", "4i", 0.3339, 0, 0.667], ["S", "2c", 0, 0, 0.5], ["S", "4i", 0.3313, 0, 0.1655]], "relaxed_in": "r²SCAN+rVV10", "before_relaxation": {"source": "a calculated one from the Alexandria database", "space_group": "C2/m", "cell": {"a": 18.196, "b": 4.143, "c": 8.398, "beta": 103.64}, "sites": [["La", "4i", 0.1551, 0, 0.0796], ["La", "4i", 0.1665, 0, 0.5812], ["La", "4i", 0.4999, 0, 0.7773], ["C", "2a", 0, 0, 0], ["P", "4i", 0.3339, 0, 0.6668], ["S", "2c", 0, 0, 0.5], ["S", "4i", 0.3314, 0, 0.1656]]}}, "notes_on_the_results": {"notes": ["Through its 1 C, 2 P and 3 S, La1 shares edges with 12 La, and corners with 6 La (La–C/P/S–La 175 to 180°). Through its 3 P and 3 S, La2 shares edges with 12 La, and corners with 6 La (La–P/S–La 175 to 180°). Through its 2 C, 1 P and 3 S, La3 shares edges with 12 La, and corners with 6 La (La–C/P/S–La 176 to 180°).", "The formation energy is relative to double hcp La, graphite, black P (measured enthalpies usually start from red P or else from white P, which lies higher) and orthorhombic S₈.", "No lower state came from starting with parallel spins."], "on_the_method": {"known_error": "On compounds with a large volume per atom in our tests, it missed measured formation enthalpies by 0.06 eV per atom and volumes by 1.7% on average. Its competing phases and elements may have used any of our builds. Put on one zero, their energies agreed within 0.13 meV per atom in nine of ten, but about one magnetic run in fifty ended in another state."}}, "run_times": {"relaxation_and_ground_state": ["The learned potential PET-MAD, first guess at the structure, which DFT may not use (12 atoms): 15 s on 4 vCPUs (AMD EPYC).", "r²SCAN+rVV10 single point (12 atoms, 36 k-points, spin-polarised): 29 s on 4 vCPUs (AMD EPYC).", "r²SCAN+rVV10 single point, 4 runs (12 atoms): from 7 s (120 k-points, light settings) to 12 s (120 k-points, spin-polarised, light settings) on 16 vCPUs (AMD EPYC), summing to 41 s.", "r²SCAN+rVV10 relaxation (12 atoms, 135 k-points, 4 steps): 14 s on 16 vCPUs (AMD EPYC).", "r²SCAN+rVV10 single point with band energies (12 atoms, 160 k-points, bands at 225 k-points): 14 s on 16 vCPUs (AMD EPYC).", "Together these used 21 vCPU-minutes."]}}